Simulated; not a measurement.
{"formula": "C8H24AlGe2P", "space_group": "P-1", "property": "refractive index and optical absorption", "method": {"name": "r²SCAN+rVV10 by independent particles, moved to HSE06's gap, without excitons, local fields, phonons or spin–orbit coupling", "program": "dft", "known_error": "In our tests on three crystals of molecules or rare-gas atoms the refractive index was 6 to 9% too high, partly because their relaxed cells are denser than the measured ones."}, "notes": ["The onsets rest on HSE06's gap, which is too narrow in such crystals, and leave out excitons, which lower a real edge and so take back much of that error, or reverse it. In our two tests, that gap lay 0.3 and 0.4 eV above the measured edge of absorption.", "Coordinates of k are in the reciprocal axes of the conventional cell.", "The remaining notes are on the crystal's structure and ground state.", "In a crystal of molecules, the gap in r²SCAN+rVV10 was typically 35 to 45% narrower than by G₀W₀ in our tests."], "values": {"refractive_index_at_long_wavelengths": 1.7, "electronic_permittivity": 2.9, "refractive_index_at_589_nm": 1.73, "refractive_index_at_589_nm_by_polarisation": {"at 32° from b": 1.71, "at 23° from a": 1.74, "at 45° from c": 1.75}, "birefringence_at_long_wavelengths": 0.04, "birefringence_at_589_nm": 0.045, "abbe_number": 33, "onset_of_direct_absorption_at_1_per_μm_eV": 5.33, "onset_above_band_gap_eV": 0.4, "onset_of_direct_absorption_at_10_per_μm_eV": 5.76, "direct_absorption_at_589_nm_per_μm": 0, "efficiency_of_an_ideal_solar_cell_0.5_μm_thick_by_direct_absorption_percent": 0.0}, "structure": {"cell": {"a": 9.038, "b": 9.502, "c": 9.503, "alpha": 78.67, "beta": 78.74, "gamma": 64.3}, "sites": [["Al", "2i", 0.0279, 0.1379, 0.0754], ["Ge", "2i", 0.1851, 0.1421, 0.6617], ["Ge", "2i", 0.2716, 0.6907, 0.2328], ["C", "2i", 0.117, 0.18, 0.4701], ["C", "2i", 0.1545, 0.686, 0.8341], ["C", "2i", 0.2234, 0.3213, 0.6892], ["C", "2i", 0.2536, 0.125, 0.0678], ["C", "2i", 0.2573, 0.4872, 0.28], ["C", "2i", 0.3236, 0.7429, 0.4009], ["C", "2i", 0.3861, 0.9488, 0.6815], ["C", "2i", 0.4463, 0.6844, 0.0747], ["P", "2i", 0.0227, 0.8809, 0.1624], ["H", "2i", -0.0098, 0.7076, 0.542], ["H", "2i", 0.1074, 0.4261, 0.6965], ["H", "2i", 0.0852, 0.0871, 0.4522], ["H", "2i", 0.1265, 0.6763, 0.7304], ["H", "2i", 0.1692, 0.575, 0.9033], ["H", "2i", 0.1673, 0.487, 0.3749], ["H", "2i", 0.217, 0.1865, 0.3871], ["H", "2i", 0.2789, 0.2966, 0.7882], ["H", "2i", 0.2492, 0.2438, 0.0564], ["H", "2i", 0.2207, 0.7704, 0.4875], ["H", "2i", 0.2214, 0.4593, 0.1895], ["H", "2i", 0.3071, 0.0623, 0.1679], ["H", "2i", 0.2743, 0.6931, 0.8142], ["H", "2i", 0.307, 0.3448, 0.5977], ["H", "2i", 0.3564, 0.8435, 0.3688], ["H", "2i", 0.342, 0.067, -0.0212], ["H", "2i", 0.3795, 0.8574, 0.6325], ["H", "2i", 0.3781, 0.3952, 0.3034], ["H", "2i", 0.404, 0.9066, 0.7948], ["H", "2i", 0.4242, 0.655, 0.9779], ["H", "2i", 0.4366, 0.4055, 0.892], ["H", "2i", 0.43, 0.642, 0.4419], ["H", "2i", 0.455, 0.7977, 0.0505], ["H", "2i", 0.4923, -0.0276, 0.6264]], "relaxed_in": "r²SCAN+rVV10", "starting_structure": "a calculated one from the Materials Project"}, "ground_state": {"method": "r²SCAN+rVV10", "program": "dft", "energy_above_hull_meV_per_atom": 81, "magnetic_order": "none"}, "notes_on_the_results": {"notes": ["Every transition is moved up by 0.77 eV, which makes the least direct gap 5.04 eV, as in HSE06. The band gap in HSE06 is 4.93 eV, and without phonons nothing is absorbed between the two.", "The transition across r²SCAN+rVV10's least direct gap, at a point near k = (−0.2, 0.24, 0.11), is forbidden or nearly so: its Kane energy 2|p|²/m is under 0.01 eV. The first transition at that point whose mean Kane energy is 1 eV or more lies 1.29 eV higher.", "Some polarisation reaches 1 per μm at 5.21 eV, and at 5.76 eV all of them do, a spread of 0.55 eV. The first polarisation lies at 30° from b and the last at 32° from c, 81° apart.", "Up to 12 eV, the mean ε₂, smoothed by 0.1 eV, has peaks of 0.82 at 5.8 eV, 3.5 at 6.5 eV and 3.9 at 7.1 eV."]}, "run_times": {"this_property": ["HSE06 single point with band energies (72 atoms, 8 k-points, bands at 5 k-points): 49 s on 32 vCPUs (Intel Xeon).", "r²SCAN+rVV10 single point with independent-particle optics (72 atoms, 3×3×3 k-mesh, 265 bands, k·p interpolation between the k-points): 2.1 min on 16 vCPUs (Intel Xeon).", "r²SCAN+rVV10 single point with independent-particle optics (72 atoms, 3×3×3 k-mesh, 1 k-point for the optics, 109 empty bands): 72 s on 16 vCPUs (Intel Xeon).", "Together these used 78 vCPU-minutes."]}}